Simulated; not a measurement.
{"formula": "Sr4SnAt4", "space_group": "C2/m", "property": "electric field gradients and quadrupole couplings", "method": {"name": "r²SCAN+rVV10", "program": "dft", "known_error": "In our tests on 74 crystals, 83 quadrupole couplings of various elements lay typically 10% from the measured ones, and within 25% four times in five, though small ones can be far off."}, "notes": ["The gradients are for atoms at rest. Vzz is the tensor's principal value of largest size. A coupling is the size of eQVzz/h, for the isotope's tabulated quadrupole moment Q (Stone, IAEA, INDC(NDS)-0833, 2021). A site's number counts its element's sites in the structure's order.", "Spin–orbit coupling is left out, which can move the gradients at and beside Sn and At. In our tests it moved some heavy elements' by next to nothing, and Bi's in Bi₂Se₃ by over half.", "We haven't compared a gradient at At1 and At2 with measurement, so the known error doesn't cover it.", "The remaining notes are on the crystal's structure and ground state.", "Nearly all the compounds of At from which the hull is built are copies of like elements' compounds, so a missing competing phase is likelier than usual.", "Spin–orbit coupling, left out unless a result names it, is strong in At. In our r²SCAN tests it raised four astatides' formation energies by 0.2 eV per At atom, lowered KAtF₄'s by as much, and narrowed the astatides' gaps by up to 0.9 eV."], "caution": "Some of these results are doubtful; see the notes after them.", "values": {"sites": {"Sr1": {"Vzz_1e21_V_per_m2": -6.04, "asymmetry": 0.05, "Vzz_axis": "along its bonds to At and Sn", "isotope": "87Sr", "quadrupole_coupling_size_MHz": 44.6, "highest_NQR_line_MHz": 7.42}, "Sr2": {"Vzz_1e21_V_per_m2": 5.24, "asymmetry": 0.96, "Vzz_axis": "towards a neighbouring At", "isotope": "87Sr", "quadrupole_coupling_size_MHz": 38.7, "highest_NQR_line_MHz": 5.94}, "Sn": {"Vzz_1e21_V_per_m2": -3.4, "asymmetry": 0.82}, "At1": {"Vzz_1e21_V_per_m2": -17.6, "asymmetry": 0.45}, "At2": {"Vzz_1e21_V_per_m2": 11.0, "asymmetry": 0.23}}}, "structure": {"cell": {"a": 15.951, "b": 4.88, "c": 11.686, "beta": 119.26}, "sites": [["Sr", "4i", 0.1825, 0, 0.2838], ["Sr", "4i", 0.4119, 0, 0.089], ["Sn", "2a", 0, 0, 0], ["At", "4i", 0.1903, 0, 0.7874], ["At", "4i", 0.3953, 0, 0.5809]], "relaxed_in": "r²SCAN+rVV10", "starting_structure": "a guess, made by putting other elements into a known structure and scaling its cell"}, "ground_state": {"method": "r²SCAN+rVV10", "program": "dft", "energy_above_hull_meV_per_atom": 0, "magnetic_order": "none"}, "notes_on_the_results": {"notes": ["Where the asymmetry is near 1, Vzz's sign and axis say little.", "The remaining notes are on the crystal's structure and ground state.", "At its size, the gap in r²SCAN+rVV10 is typically 20 to 40% too narrow, by our tests, and can be under half the real one."]}, "run_times": {"this_property": ["r²SCAN+rVV10 single point with electric field gradients (9 atoms, 108 k-points): 20 s on 16 vCPUs (Intel Xeon)."]}}